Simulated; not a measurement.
{"formula": "(NH4)2TiF5", "space_group": "Pnma", "property": "orbital make-up of the electronic states", "method": {"name": "r²SCAN+U+rVV10 (U = 1.4 eV on Ti), with Löwdin's projections of the states", "program": "our DFT code", "known_error": "In our tests on eleven compounds of Cr to Ni, VASP's U, which acts on other orbitals than our DFT code's, gave the d states 1 to 9 points more of the valence edge, in one made the lowest empty state another band's, and moved the d states' centre up by up to 0.4 eV and the anion's p down by up to 0.6 in the five where those were compared, while another choice of orbitals often changes a share by 10 to 60% of itself."}, "notes": ["Our DFT code projects the states on free atoms' orbitals, made orthogonal by Löwdin's method, and our own script averages over energy, so counts and shares are approximate.", "A shell's centre is the mean energy of the middle 80% of its filled states, over all its element's atoms, and its marks are the means around their 10% and 90% points. Its count includes its share of the bonds, so a formally empty shell has one too.", "Energies are from the valence-band top, and states are counted down to −12 eV. A shell may have gaps between its marks, so its centre is a mean and needn't be a level. Weight in a distant band can pull a mark far out, and the centre too.", "The U lowers the filled states of the shell that it acts on and raises the empty ones, so these figures depend on its size.", "The shares of the highest filled and the lowest empty state are means over any states that are degenerate with them. Those within 0.3 eV can differ, since a flatter band nearby can outweigh that state.", "The rest of the states lies in shells that aren't named, such as most elements' outer s, or in no orbital, as between the atoms. Most metals' empty p shells aren't projected on, so their neighbours' counts and shares take in part of that weight.", "The remaining notes are on the crystal's structure and ground state.", "r²SCAN+U+rVV10 can choose the wrong magnetic order, or give one to a crystal that really has none.", "A U can give moments to a compound with one d electron that really has none, as it does the metal SrVO₃, and VO₂, whose ions really pair."], "caution": "Some of these results are doubtful; see the notes after them.", "values": {"filled_shells": {"N 2p": {"electrons_per_atom": 4.2, "centre_eV": -9.87, "lower_mark_eV": -10.3, "upper_mark_eV": -8.0}, "H 1s": {"electrons_per_atom": 0.4, "centre_eV": -9.9, "lower_mark_eV": -10.3, "upper_mark_eV": -9.4}, "Ti 3d": {"electrons_per_atom": 2.0, "centre_eV": -3.62, "lower_mark_eV": -7.0, "upper_mark_eV": -0.1}, "F 2p": {"electrons_per_atom": 5.7, "centre_eV": -5.55, "lower_mark_eV": -6.9, "upper_mark_eV": -4.7}}, "shares_within_0.3_eV_of_the_valence_band_top_percent": {"Ti 3d": 85, "F 2p": 13, "H 1s": 1, "the rest": 1}, "shares_within_0.3_eV_of_the_conduction_band_bottom_percent": {"Ti 3d": 88, "F 2p": 10, "H 1s": 1, "the rest": 2}, "shares_of_the_highest_filled_state_percent": {"Ti 3d": 83, "F 2p": 15, "the rest": 2}, "shares_of_the_lowest_empty_state_percent": {"Ti 3d": 91, "F 2p": 8, "the rest": 1}, "other_spins_edge_below_the_valence_band_top_eV": 4.52, "other_spins_edge_above_the_conduction_band_bottom_eV": 0.65, "top_and_bottom_have_opposite_spins": false}, "structure": {"cell": {"a": 6.081, "b": 7.645, "c": 11.296}, "sites": [["N", "4c", 0.0147, 0.25, 0.3585], ["N", "4c", 0.4498, 0.25, 0.796], ["H", "4c", 0.073, 0.25, 0.6415], ["H", "4c", 0.304, 0.25, 0.841], ["H", "4c", 0.3868, 0.25, 0.0829], ["H", "4c", 0.4552, 0.25, 0.2263], ["H", "8d", 0.0335, 0.6385, 0.2454], ["H", "8d", 0.1117, 0.1419, 0.3708], ["Ti", "4a", 0, 0, 0], ["F", "4c", 0.1204, 0.25, 0.9836], ["F", "8d", 0.1129, 0.5338, 0.8346], ["F", "8d", 0.2223, 0.0637, 0.5612]], "relaxed_in": "r²SCAN+U+rVV10 (U = 1.4 eV on Ti)", "starting_structure": "a measured one from the Crystallography Open Database"}, "ground_state": {"method": "r²SCAN+U+rVV10", "program": "our DFT code", "energy_above_hull_meV_per_atom": 0, "magnetic_order": "ferromagnetic", "kind_of_order_is_decided_in_this_method": false}, "notes_on_the_results": {"notes": ["What a shell has below the lowest energy that is counted, as in the 2s bands of N, O and F, is left out, so its count can be short. That limit may run through a band here, so the marks and centres of N 2p and H 1s may depend on it.", "The remaining notes are on the crystal's structure and ground state.", "The magnetic order is undecided, since the lowest states are too close to rank with confidence.", "The electrons with a U may settle in several states, and this is the lowest that a search found in this cell."]}, "run_times": {"this_property": ["Our DFT code, r²SCAN+U+rVV10 single point with density of states (64 atoms, 48 k-points, 360-point k-mesh for the density of states, spin-polarised): 2.0 min on 16 vCPUs (AMD EPYC)."]}}